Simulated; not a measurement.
{"formula": "Cd5Mn3Cl16", "space_group": "Cm", "property": "magnetic ground state among collinear orders", "method": {"name": "r²SCAN+U+rVV10 (U = 1.7 eV on Mn)", "program": "dft", "known_error": "On oxides and halides with a U in our tests, it told rightly whether a magnet has a net moment or is an antiferromagnet in 158 of 184, missed measured ordered moments by 0.3 μB on average, and gave an order to 10 of 11 that really have none. Its competing phases and elements may have used any of our builds. Put on one zero, their energies agreed within 0.13 meV per atom in nine of ten, but about one magnetic run in fifty ended in another state."}, "notes": ["The moments are spins alone, and a site's is that within a sphere whose radius is about 0.4 of its atom's shortest bond.", "A label such as Mn1 counts that element's sites, in the structure's order.", "In our tests on five chlorides and bromides, the gap in r²SCAN with a U was up to 1.5 eV too narrow."], "caution": "Some of these results are doubtful; see the notes after them.", "structure": {"cell": {"a": 13.024, "b": 7.499, "c": 11.881, "beta": 90.47}, "sites": [["Cd", "2a", 0, 0, 0], ["Cd", "2a", 0.1669, 0, 0.736], ["Cd", "2a", 0.5003, 0, 0.2333], ["Cd", "4b", 0.4159, 0.2476, 0.4999], ["Mn", "2a", 0.6632, 0, 0.5001], ["Mn", "4b", 0.2475, 0.2477, 0.001], ["Cl", "2a", 0.1703, 0, 0.1208], ["Cl", "2a", 0.3237, 0, 0.879], ["Cl", "2a", 0.3383, 0, 0.3699], ["Cl", "2a", 0.5039, 0, 0.6234], ["Cl", "2a", 0.6698, 0, 0.1176], ["Cl", "2a", 0.826, 0, 0.3831], ["Cl", "2a", 0.8263, 0, 0.8865], ["Cl", "2a", 0.9924, 0, 0.6275], ["Cl", "4b", 0.0815, 0.2633, 0.374], ["Cl", "4b", 0.089, 0.2424, 0.875], ["Cl", "4b", 0.2474, 0.2593, 0.621], ["Cl", "4b", 0.4093, 0.2556, 0.1223]], "relaxed_in": "r²SCAN+U+rVV10 (U = 1.7 eV on Mn)", "starting_structure": "a calculated one from the Alexandria database"}, "values": {"magnetic_order": "ferrimagnetic", "kind_of_order_is_decided_in_this_method": false, "net_moment_μB_per_formula_unit": 5.0, "magnetisation_T": 0.1, "site_moments_μB": {"Mn1": -4.5, "Mn2": 4.5, "Cl1": 0.05, "Cl2": 0.05, "Cl5": 0.05, "Cl7": 0.05}, "list_of_orders": [{"order": "spins opposed in none of the Mn2–Mn2 pairs at 3.71 Å, half of the Mn1–Mn2 pairs at 6.33 Å and all of the Mn2–Mn2 pairs at 6.51 Å", "energy_meV_per_magnetic_atom": -0.8}, {"order": "spins opposed in none of the Mn2–Mn2 pairs at 3.71 Å, all of the Mn1–Mn2 pairs at 6.33 Å and all of the Mn2–Mn2 pairs at 6.51 Å", "energy_meV_per_magnetic_atom": -0.8}, {"order": "spins opposed in none of the Mn2–Mn2 pairs at 3.71 Å, none of the Mn1–Mn2 pairs at 6.33 Å and all of the Mn2–Mn2 pairs at 6.51 Å", "energy_meV_per_magnetic_atom": -0.7}, {"order": "the ground state's order (spins opposed in none of the Mn2–Mn2 pairs at 3.71 Å, all of the Mn1–Mn2 pairs at 6.33 Å and none of the Mn2–Mn2 pairs at 6.51 Å)", "energy_meV_per_magnetic_atom": -0.4}, {"order": "spins opposed in all of the Mn2–Mn2 pairs at 3.71 Å, half of the Mn1–Mn2 pairs at 6.33 Å and half of the Mn2–Mn2 pairs at 6.51 Å", "energy_meV_per_magnetic_atom": -0.3}, {"order": "parallel spins", "energy_meV_per_magnetic_atom": 0}]}, "ground_state": {"method": "r²SCAN+U+rVV10", "program": "dft", "energy_above_hull_meV_per_atom": 10}, "notes_on_the_results": {"notes": ["By their coarse meshes of k-points, the list's energies can be several meV off.", "The lowest orders that were compared lie within 1 meV per magnetic atom of each other, so in this method the crystal would order only below about 10 K, if at all, unless other pairs of spins couple more strongly.", "The magnetic order is undecided, since the lowest states are too close to rank with confidence. One of them has opposed spins and no net moment, and the values are for another. Spins are parallel out to 3.78 Å, and opposed in all of the Mn1–Mn2 pairs at 6.33 Å and in none of the Mn2–Mn2 pairs at 6.51 Å.", "No state is clearly lower than this one, of those found from 15 collinear starts. The list's distances and energies, per Mn, are from rougher runs with fewer k-points, on the structure relaxed from parallel spins. With the full k-points, and relaxed only where that promised a gain, this state lies 0.4 meV per Mn below parallel spins. Relaxing this order promised next to no gain, so its structure is the one to which the parallel start relaxed. In the rougher runs, an opposed order at −0.3 meV per Mn has a gap in r²SCAN+U+rVV10 that is 0.14 eV wider than parallel spins'. The list leaves out further states, from −0.3 up."]}}